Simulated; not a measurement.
{"formula": "BaAuVTe3", "space_group": "P2_1/m", "property": "relaxed structure and formation energy", "method": {"name": "r²SCAN+rVV10", "program": "dft"}, "notes": ["A learned potential took the relaxation's first steps, and DFT finished it. No distortion of lower symmetry was looked for, except any that an order of spins or orbitals brings, so the crystal may be unstable against one.", "The values with spin–orbit coupling rest on a further run, with no atom moved and the spins started along c. All the others leave it out.", "The hull is built from a list of measured and predicted phases of these elements, in the same method. Most of those were relaxed by a learned potential and then loosely by DFT, which in a few left the potential's cell as it was.", "In our tests the cohesive energies of 22 transition metals missed by 0.4 eV per atom on average, and a compound carries its elements' errors in proportion.", "The states at the Fermi level are averaged over about 0.1 eV.", "A label such as Te1 counts that element's sites, in the structure's order.", "The formation energy is relative to bcc Ba, fcc Au, bcc V and trigonal Te.", "Our list of phases has no other structure of this formula, so none was compared.", "r²SCAN+rVV10 can give a metal moments that are too large, or that the real one lacks, and can choose the wrong order."], "caution": "Some of these results are doubtful; see the notes after them.", "structure": {"cell": {"a": 8.595, "b": 4.345, "c": 9.796, "beta": 104.35}, "sites": [["Ba", "2e", 0.2035, 0.25, 0.2429], ["Au", "2e", 0.0938, 0.25, 0.5547], ["V", "2e", 0.6782, 0.25, 0.1449], ["Te", "2e", 0.114, 0.25, 0.865], ["Te", "2e", 0.538, 0.25, 0.8581], ["Te", "2e", 0.719, 0.25, 0.4424]], "relaxed_in": "r²SCAN+rVV10", "before_relaxation": {"source": "a calculated one from the Open Quantum Materials Database", "space_group": "P2_1/m", "cell": {"a": 8.291, "b": 4.309, "c": 10.243, "beta": 106.29}, "sites": [["Ba", "2e", 0.226, 0.25, 0.2785], ["Au", "2e", 0.0678, 0.25, 0.5988], ["V", "2e", 0.6813, 0.25, 0.1587], ["Te", "2e", 0.1078, 0.25, 0.8731], ["Te", "2e", 0.5484, 0.25, 0.8737], ["Te", "2e", 0.7163, 0.25, 0.4349]]}}, "values": {"formation_energy_eV_per_atom": -0.885, "energy_above_hull_meV_per_atom": 93, "cohesive_energy_eV_per_atom": 3.97, "band_gap_eV": 0.0, "states_at_fermi_level_per_eV_per_atom": 0.36, "unenhanced_sommerfeld_coefficient_mJ_per_K2_per_mol_of_atoms": 0.84, "density_g_per_cm3": 7.2, "volume_Å3_per_atom": 29.53, "magnetic_order": "ferromagnetic", "kind_of_order_is_decided_in_this_method": false, "net_moment_μB_per_formula_unit": 2.22, "formation_energy_with_spin_orbit_eV_per_atom": -0.88, "band_gap_with_spin_orbit_eV": 0.0, "states_at_fermi_level_with_spin_orbit_per_eV_per_atom": 0.38, "dimensions_of_bonding": 3, "is_polar": false, "nearest_neighbours_Å": {"Au–Te": 2.7, "V–Te": 2.77, "Ba–Au": 3.41}, "neighbours": {"Ba": "1 Au at 3.41 Å, 8 Te (7 at 3.42 to 3.69 and 1 at 4.38 Å), 2 Ba at 4.34 Å and 2 V at 4.38 and 4.42 Å [1 more Te at 5.02 Å]", "Au": "4 Te (2 at 2.70, 1 at 3.00 and 1 at 3.14 Å), 2 Au at 2.76 Å and 1 Ba at 3.41 Å [AuTe₄, with angles of 96, 99, 107 and 124°]", "V": "6 Te (1 at 2.77, 2 at 2.83 and 3 at 2.85 Å) [VTe₆ octahedron, angles 80 to 100°]", "Te1": "2 V at 2.83 Å, 1 Au at 3.00 Å and 3 Ba (2 at 3.44 and 1 at 3.59 Å)", "Te2": "3 V (1 at 2.77 and 2 at 2.85 Å) and 2 Ba at 3.42 Å", "Te3": "3 Au (2 at 2.70 and 1 at 3.14 Å), 1 V at 2.85 Å and 3 Ba (2 at 3.69 and 1 at 4.38 Å)"}, "shortest_distances_of_other_pairs_Å": {"Au–V": 3.79}, "lowest_mixture_of_other_formulas": [{"formula": "VTe2", "space_group": "Pa-3", "share_of_atoms": 0.5, "formation_energy_eV_per_atom": -0.547, "structure_is_by_analogy": true}, {"formula": "BaTe", "space_group": "Fm-3m", "share_of_atoms": 0.333, "formation_energy_eV_per_atom": -2.114, "structure_is_from": "the Materials Project"}, {"formula": "Au", "share_of_atoms": 0.167}], "energy_above_that_mixture_meV_per_atom": 93}, "notes_on_the_results": {"notes": ["The crystal's relaxation moved far from the starting structure.", "Through its 8 Te, Ba shares faces with 2 Ba and 1 V, edges with 4 Ba, 3 Au and 3 V, and corners with 6 Au and 6 V. Through its 4 Te, Au shares edges with 3 Ba, 2 Au and 2 V, and corners with 6 Ba, 2 Au (Au–Te–Au 107°) and 1 V. Through its 6 Te, V shares a face with 1 Ba, edges with 3 Ba, 2 Au and 4 V, and corners with 6 Ba and 1 Au.", "The magnetic order is undecided, since the lowest states are too close to rank with confidence."], "on_the_method": {"known_error": "On compounds with a large volume per atom in our tests, it missed measured formation enthalpies by 0.06 eV per atom and volumes by 1.7% on average. Its competing phases and elements may have used any of our builds. Put on one zero, their energies agreed within 0.13 meV per atom in nine of ten, but about one magnetic run in fifty ended in another state."}}, "run_times": {"relaxation_and_ground_state": ["The learned potential PET-OMat, first guess at the structure, which DFT may not use (12 atoms): 8 s on 4 vCPUs (AMD EPYC).", "r²SCAN+rVV10 single point (12 atoms, 30 k-points, spin-polarised): 24 s on 4 vCPUs (AMD EPYC).", "r²SCAN+rVV10 single point, 16 runs: from 8 s (12 atoms, 144 k-points, light settings) to 81 s (24 atoms, 140 k-points, spin-polarised) on 16 vCPUs (AMD EPYC), summing to 8.4 min.", "r²SCAN+rVV10 relaxation, 2 runs (12 atoms, 120 k-points, spin-polarised): 19 s (2 steps) and 87 s (15 steps) on 16 vCPUs (AMD EPYC).", "r²SCAN+rVV10 single point with band energies (12 atoms, 280 k-points, bands at 195 k-points, spin-polarised): 48 s on 16 vCPUs (AMD EPYC).", "r²SCAN+rVV10 single point with density of states (12 atoms, 70 k-points, 560-point k-mesh for the density of states, spin-polarised): 25 s on 16 vCPUs (AMD EPYC).", "r²SCAN+rVV10+SOC single point with density of states (12 atoms, 70 k-points, 560-point k-mesh for the density of states): 1.9 min on 16 vCPUs (AMD EPYC).", "Together these used 3.6 vCPU-hours."]}}